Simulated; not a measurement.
{"formula": "CaBiTi(PO4)3", "space_group": "R3c", "property": "Bader charges", "method": {"name": "r²SCAN, with Bader's analysis of the density", "program": "our DFT code", "known_error": "In our tests on over 100 crystals, our DFT code's and VASP's mean charges of an element differed by 0.01 e in the median, and by about 0.3 e at most, in perchlorates, where our DFT code's match a calculation with all the electrons."}, "notes": ["Sites are numbered by element in the order of the structure's list, and are given only where an element's atoms differ by 0.05 e or more.", "A Bader charge is not an oxidation state: in a salt it's usually smaller, and in an alloy it also counts how the atoms share the space.", "Our own script averages the atoms' charges, and gives any maximum of the density on a bond between two like atoms of a non-metal or metalloid to those atoms.", "The values leave out spin–orbit coupling.", "The remaining notes are on the crystal's structure and ground state.", "The gap in r²SCAN is typically 20 to 30% too narrow, by our tests."], "caution": "The crystal's structure or ground state is in some doubt; see the notes after the results.", "structure": {"cell": {"a": 8.902, "c": 20.927}, "sites": [["Ca", "6a", 0, 0, 0.0086], ["Bi", "6a", 0, 0, 0.1725], ["Ti", "6a", 0, 0, 0.3504], ["P", "18b", 0.0191, 0.3499, 0.4172], ["O", "18b", 0.0162, 0.1747, 0.4206], ["O", "18b", 0.0696, 0.4209, 0.3504], ["O", "18b", 0.1544, 0.4939, 0.7612], ["O", "18b", 0.1549, 0.4757, 0.4685]], "relaxed_in": "r²SCAN", "starting_structure": "a calculated one from the Materials Project"}, "values": {"mean_charges_e": {"Ca": 1.69, "Bi": 2.14, "Ti": 2.44, "P": 3.88, "O": -1.49}, "charges_of_unlike_sites_e": {"O1": -1.5, "O2": -1.52, "O3": -1.52, "O4": -1.43}, "mean_basin_volumes_Å3": {"Ca": 12.9, "Bi": 17.3, "Ti": 7.4, "P": 2.9, "O": 15.7}}, "ground_state": {"method": "r²SCAN", "program": "our DFT code", "energy_above_hull_meV_per_atom": 93, "magnetic_order": "none"}, "notes_on_the_results": {"notes": ["The basins leave out 2% of the cell, where the density is under 0.001 electrons per bohr³.", "The remaining notes are on the crystal's structure and ground state.", "The crystal's relaxation moved far from the starting structure."]}, "run_times": {"this_property": ["Our DFT code, r²SCAN single point with Bader charges (36 atoms, 108 k-points): 42 s on 16 vCPUs (Intel Xeon)."]}}